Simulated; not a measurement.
{"formula": "Sc4OsCd3", "space_group": "P4/mmm", "property": "electric field gradients and quadrupole couplings", "method": {"name": "r²SCAN", "program": "dft", "known_error": "These runs use's own PAW data, which differ from the ground state's."}, "notes": ["The gradients are for atoms at rest. Vzz is the tensor's principal value of largest size. A coupling is the size of eQVzz/h, for the isotope's tabulated quadrupole moment Q (Stone, IAEA, INDC(NDS)-0833, 2021). A site's number counts its element's sites in the structure's order.", "Spin–orbit coupling is left out, which can move the gradients at and beside Os. In our tests it moved some heavy elements' by next to nothing, and Bi's in Bi₂Se₃ by over half.", "We haven't compared a gradient at Os with measurement, so the known error doesn't cover it."], "values": {"sites": {"Sc1": {"Vzz_1e21_V_per_m2": 1.46, "asymmetry": 0.0, "isotope": "45Sc", "quadrupole_coupling_size_MHz": 7.76, "highest_NQR_line_MHz": 1.66}, "Sc2": {"Vzz_1e21_V_per_m2": -0.14, "asymmetry": 0.0, "isotope": "45Sc", "quadrupole_coupling_size_MHz": 0.721, "highest_NQR_line_MHz": 0.155}, "Os": {"Vzz_1e21_V_per_m2": 13.6, "asymmetry": 0.0, "Vzz_axis": "along c", "isotope": "189Os", "quadrupole_coupling_size_MHz": 284, "highest_NQR_line_MHz": 142}, "Cd1": {"Vzz_1e21_V_per_m2": -5.5, "asymmetry": 0.0}, "Cd2": {"Vzz_1e21_V_per_m2": -2.28, "asymmetry": 0.0}}}, "structure": {"cell": {"a": 3.3, "c": 15.024}, "sites": [["Sc", "2g", 0, 0, 0.1004], ["Sc", "2g", 0, 0, 0.3666], ["Os", "1c", 0.5, 0.5, 0], ["Cd", "1d", 0.5, 0.5, 0.5], ["Cd", "2h", 0.5, 0.5, 0.2357]], "relaxed_in": "r²SCAN", "starting_structure": "a calculated one from the Alexandria database"}, "ground_state": {"method": "r²SCAN", "program": "dft", "energy_above_hull_meV_per_atom": 8, "magnetic_order": "none"}, "notes_on_the_results": {"notes": ["By Löwdin's projections in the DFT code, Os's d orbitals hold 7.25 electrons, and dxy + dx²−y² − (dxz + dyz)/2 − dz² is −0.11, with z along the axis of Vzz. These counts move charge from anions to cations, so they compare only between sites with like neighbours, and to about 0.03 electron. A positive imbalance makes Vzz more positive, but uneven p orbitals, which aren't counted, often outweigh it.", "At Sc1, Sc2, Cd1 and Cd2, a coarser mesh of k-points may change the gradient by up to a quarter, or by 0.04 × 10²¹ V/m² where it is small."]}, "run_times": {"this_property": ["r²SCAN single point with electric field gradients (8 atoms, 2,592 k-points): 56 s on 4 vCPUs (Intel Xeon).", "r²SCAN single point with electric field gradients on a coarser k-mesh as a check (8 atoms, 1,176 k-points): 72 s on 4 vCPUs (Intel Xeon).", "r²SCAN single point (8 atoms, 576 k-points): 12 s on 4 vCPUs (AMD EPYC).", "Together these used 9.3 vCPU-minutes."]}}